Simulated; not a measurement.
{"formula": "ZnTiO3", "space_group": "R-3", "property": "point defect", "of": {"defect": "Al on Zn's site"}, "method": {"name": "HSE06 supercell at one k-point, with the atoms relaxed from where r²SCAN left them after a search in PBEsol, and corrected for its size, with r²SCAN's changes of energy in a larger supercell of 190 atoms", "program": "VASP 6.6.1, with our DFT code for the band gap and the permittivities, and pydefect 0.10.1 for the correction", "known_error": "Twenty donors' levels were 0.13 eV from measured ones on average, but the eight deeper than 0.1 eV were 0.3 off and the worst 1.2; those tests had no larger supercell and no relaxation in the hybrid."}, "notes": ["Charges from +1 to −1 were calculated, in a supercell of 80 atoms whose images lie 10.1 Å apart. There, at one mean-value k-point, away from Γ, VASP relaxed twelve defect structures with PBEsol, and then, with r²SCAN, the best at each charge that the defect held. A relaxation stops, often at its first step in the second functional, once it is predicted to gain under 4 meV more in the first or 8 meV in the second, and that gain is counted. One that runs out of steps may have up to 50 meV left. The size correction (after Kumagai and Oba) uses a static permittivity of 20 to 26 by axis.", "Only the nearest neighbours are listed, so longer bonds may be left out.", "In such a compound of Ti, HSE06's gap may be too wide as well as too narrow, and the levels' depths err with it.", "The remaining notes are on the crystal's structure and ground state.", "In a wide-gap oxide of Ti, V, Nb, Ta, Mo or W, the gap in r²SCAN is typically 0 to 15% below the measured edge of absorption, by our tests."], "caution": "Some of these results are doubtful; see the notes after them.", "values": {"host_band_gap_eV": 4.88, "stable_charges": [1, 0], "further_charges_may_be_stable": true, "transition_levels": [{"charges": "+1/0", "above_valence_band_eV": 4.08, "below_conduction_band_eV": 0.8}], "capture_of_a_carrier": {"charge_before": 0, "captures": "hole", "zero_phonon_line_eV": 4.08, "relaxation_energy_eV": 0.94, "mean_phonon_energy_meV": 73, "huang_rhys_factor": 13.0, "classical_barrier_to_nonradiative_capture_eV": 2.61, "emission_peak_if_radiative_eV": 3.14, "emission_width_at_300_K_eV": 0.65}}, "structure": {"cell": {"a": 5.071, "c": 13.874}, "sites": [["Zn", "6c", 0, 0, 0.1395], ["Ti", "6c", 0, 0, 0.3542], ["O", "18f", 0.0163, 0.3702, 0.9209]], "relaxed_in": "r²SCAN", "starting_structure": "a calculated one from the Materials Project"}, "ground_state": {"method": "r²SCAN", "program": "our DFT code", "energy_above_hull_meV_per_atom": 9, "magnetic_order": "none"}, "notes_on_the_results": {"notes": ["VASP then relaxed the perfect cell and two of the defect's structures in HSE06, on the same lattice. The perfect cell's atoms moved by up to 0.02 Å, which gained 0.14 eV, and the defect's structures were given the same moves beforehand. The valence-band top is the perfect cell's highest level, moved by r²SCAN's step from its k-point to the true top. The gap of 4.88 eV is HSE06's by our DFT code on r²SCAN's structure, plus the 0.11 eV by which relaxing widened it at the cell's k-point.", "With r²SCAN, VASP also relaxed the states that are stable or nearly so in a larger supercell, of 190 atoms whose images lie 13.6 Å apart, and corrected them likewise. That changed their energies by −0.01 eV at +1 and −0.02 eV at 0. HSE06 wasn't run in that cell, and its energies at those charges are given the same changes.", "As the Fermi level rises through the gap, the defect's charge goes from +1 to 0. (+1/0) lies 4.08 eV above the valence-band top and 0.80 eV below the conduction-band bottom. No negative state was found to be stable in the gap (but no starting structure put a second electron into the first one's distortion).", "Counting from the valence-band top, the study from r²SCAN's energies, in HSE06's gap of 4.77 eV on r²SCAN's structure, has (+1/0) at 4.06 eV. That study's energy at a charge of 0 isn't plain r²SCAN's, whose self-interaction tends to spread a carrier. The trapped electron's energy is taken from its orbital, as calculated in the same structure without that carrier.", "At a charge of +1, it has 6 O at 1.91 to 2.02 Å, where Zn had 6 O at 2.03 to 2.24 Å. At a charge of 0, with one unpaired electron and 84% of the atoms' spin on one Ti, it has 6 O at 1.90 to 2.05 Å, where Zn had 6 O at 2.03 to 2.24 Å.", "The defect's own relaxation in HSE06 gained 0.01 eV at +1 and 0.07 eV at 0. With self-interaction taken out, the study in r²SCAN traps an electron 0.70 eV from the conduction-band bottom, at a charge of 0. Methods can differ by half an eV or more on such a carrier, even on one structure.", "At a charge of 0 the defect can capture a hole from the valence-band top, which frees 4.08 eV. The atoms then move, by 1.6 amu^½ Å in mass-weighted distance, and give 0.94 eV to phonons, so the emission peaks at 3.14 eV. Of that relaxation, 0.22 eV is the correction for the cell's size, mostly for the ions' polarisation beyond it. The motion and its forces are only those within the cell. By the forces that set off that motion, the phonons' mean energy is 73 meV, and so the Huang–Rhys factor is 13. That makes the band 0.62 eV wide at half its height in the cold, and 0.65 eV at 300 K. The two states' parabolas cross 2.6 eV up, which is the classical barrier to capture without light. Any error in HSE06's gap passes into these energies. Stiff modes rule the phonons' mean energy, so the Huang–Rhys factor is a lower bound. In our one test, HSE06 put the emission of C in GaN 0.6 eV too low.", "At a charge of −1 the extra electrons spread widely from each of the search's usual starting structures that settled in PBEsol, whose conduction band lies too low. A DX centre isn't ruled out.", "The remaining notes are on the crystal's structure and ground state.", "Only estimates put some other structures of this formula higher, so one may still be lower. They rest partly on a stored DFT result in our DFT code's r²SCAN, and partly on structures that a learned potential relaxed, and DFT didn't."]}, "run_times": {"this_property": ["Our DFT code, r²SCAN single point (10 atoms, 98 k-points): 4 s on 4 vCPUs (AMD EPYC 9R14).", "Our DFT code, HSE06 single point with band energies (10 atoms, 4×4×4 k-mesh, bands at 4 k-points): 33 s on 16 vCPUs (AMD EPYC).", "Our DFT code, r²SCAN single point with band energies (10 atoms, 6×6×6 k-mesh, bands at 4 k-points): 7 s on 4 vCPUs (AMD EPYC).", "Our DFT code, r²SCAN DFPT Γ-point phonons, permittivity and Born charges with their ground state (10 atoms, 98 k-points, further k-points of its own for the field's response): 13 s on 16 vCPUs (AMD EPYC).", "pydefect, finite-size charge corrections, 20 runs: 2 to 4 s each on 4 vCPUs, summing to 52 s.", "Its runs, timed or not, include those on the perfect crystal, and the semilocal search for the defect's structures."]}}